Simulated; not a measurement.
{"formula": "Sr7Y6F31", "space_group": "R3", "property": "relaxed structure and formation energy", "method": {"name": "r²SCAN", "program": "dft", "known_error": "On oxides and halides in our tests, it missed measured formation enthalpies by 0.07 eV per atom and volumes by 1% on average. Its competing phases and elements may have used any of our builds. Put on one zero, their energies agreed within 0.13 meV per atom in nine of ten, but about one magnetic run in fifty ended in another state."}, "notes": ["A learned potential took the relaxation's first steps, and DFT finished it. No distortion of lower symmetry was looked for, except any that an order of spins or orbitals brings, so the crystal may be unstable against one.", "In our tests the cohesive energies of 22 transition metals missed by 0.4 eV per atom on average, and a compound carries its elements' errors in proportion.", "A label such as Sr1 counts that element's sites, in the structure's order.", "The formation energy is relative to fcc Sr (ferromagnetic in r²SCAN, unlike the real metal; the moments lower that metal by about 8 meV per Sr atom), hcp Y (ferromagnetic in r²SCAN, unlike the real metal; the moments lower that metal by about 40 meV per Y atom) and F₂ molecules.", "Our list of phases has no other structure of this formula, so none was compared.", "Its gap is called direct or indirect in the zone of the magnetic cell, which is twice as large as the crystal's primitive cell and folds its bands.", "r²SCAN can choose the wrong magnetic order, or give one to a crystal that really has none."], "caution": "Some of these results are doubtful; see the notes after them.", "structure": {"cell": {"a": 14.385, "c": 9.89}, "sites": [["Sr", "3a", 0, 0, 0], ["Sr", "9b", 0.0097, 0.5752, 0.6802], ["Sr", "9b", 0.1007, 0.3427, 0.6718], ["Y", "9b", 0.0512, 0.1784, 0.3293], ["Y", "9b", 0.1827, 0.1302, 0.6896], ["F", "3a", 0, 0, 0.4016], ["F", "9b", 0.0208, 0.5776, 0.9317], ["F", "9b", 0.0288, 0.6035, 0.4287], ["F", "9b", 0.0407, 0.1441, 0.7699], ["F", "9b", 0.0512, 0.8382, 0.5096], ["F", "9b", 0.0508, 0.185, 0.0941], ["F", "9b", 0.0906, 0.3624, 0.9231], ["F", "9b", 0.1081, 0.3532, 0.4192], ["F", "9b", 0.1525, 0.1092, 0.2484], ["F", "9b", 0.1718, 0.4542, 0.1748], ["F", "9b", 0.1878, 0.1362, 0.9245]], "relaxed_in": "r²SCAN", "before_relaxation": {"source": "a guess, made by putting other elements into another crystal's structure, and relaxing or resizing it with learned potentials", "space_group": "R3", "cell": {"a": 14.504, "c": 9.902}, "sites": [["Sr", "3a", 0, 0, 0], ["Sr", "9b", 0.0094, 0.573, 0.6681], ["Sr", "9b", 0.1009, 0.345, 0.6587], ["Y", "9b", 0.0503, 0.1776, 0.3173], ["Y", "9b", 0.1923, 0.1377, 0.6743], ["F", "3a", 0, 0, 0.4137], ["F", "9b", 0.0249, 0.5816, 0.92], ["F", "9b", 0.0274, 0.6016, 0.4161], ["F", "9b", 0.0365, 0.1293, 0.7194], ["F", "9b", 0.0509, 0.8357, 0.4946], ["F", "9b", 0.052, 0.1875, 0.0805], ["F", "9b", 0.0916, 0.3626, 0.9084], ["F", "9b", 0.1075, 0.3533, 0.4061], ["F", "9b", 0.1435, 0.1027, 0.234], ["F", "9b", 0.1755, 0.4518, 0.1567], ["F", "9b", 0.1838, 0.1322, 0.9066]]}}, "values": {"formation_energy_eV_per_atom": -4.347, "energy_above_hull_meV_per_atom": 11, "cohesive_energy_eV_per_atom": 5.81, "band_gap_eV": 1.22, "gap_is_direct": false, "least_direct_gap_eV": 1.26, "density_g_per_cm3": 4.88, "volume_Å3_per_atom": 13.43, "magnetic_order": "antiferromagnetic", "kind_of_order_is_decided_in_this_method": true, "net_moment_μB_per_formula_unit": 0.0, "dimensions_of_bonding": 3, "is_polar": true, "nearest_neighbours_Å": {"Y–F": 2.23, "Sr–F": 2.47}, "neighbours": {"Sr1": "12 F (6 at 2.53 to 2.56 and 6 at 2.93 to 3.14 Å) [distorted SrF₁₂ icosahedron]", "Sr2 and Sr3": "10 F at 2.47 to 2.91 Å", "Y1": "9 F at 2.23 to 2.40 Å", "Y2": "8 F at 2.25 to 2.35 Å", "F1": "3 Y at 2.40 Å", "F2 and F8": "2 Y at 2.33 to 2.39 Å and 2 Sr at 2.49 to 2.53 Å", "F3, F6, F7 and F11": "1 Y at 2.32 to 2.35 Å and 3 Sr at 2.47 to 2.61 Å", "F4, F5 and F10": "2 Y at 2.23 to 2.29 Å (126 to 141° apart) and 2 Sr at 2.72 to 2.93 Å", "F9": "2 Y at 2.28 and 2.29 Å (120° apart) and 2 Sr at 2.62 and 3.14 Å"}, "shortest_distances_of_other_pairs_Å": {"Sr–Y": 3.79, "Sr–Sr": 3.95, "Y–Y": 3.96}, "lowest_mixture_of_other_formulas": [{"formula": "Sr4Y3F17", "space_group": "P1", "share_of_atoms": 0.955, "formation_energy_eV_per_atom": -4.388, "structure_is_by_analogy": true}, {"formula": "YF3", "space_group": "Pnma", "share_of_atoms": 0.038, "formation_energy_eV_per_atom": -4.486, "structure_is_from": "the Materials Project"}, {"formula": "Y", "share_of_atoms": 0.008}], "energy_above_that_mixture_meV_per_atom": 11}, "notes_on_the_results": {"notes": ["The hull is built from a list of measured and predicted phases of these elements, in the same method. Most of those were relaxed by a learned potential and then loosely by DFT, which in a few left the potential's cell as it was. Unlike the crystal, the competing phases and elements weren't searched for opposed orders of spins that no one atom holds, which could lower some of them.", "The crystal's relaxation moved far from the starting structure.", "Through its 12 F, Sr1 shares faces with 6 Y, edges with 6 Sr, and corners with 6 Sr. Through their 10 F, Sr2 and Sr3 each share faces with 3 Y, edges with 6 Sr and 3 Y, and corners with 3 Sr. Through its 9 F, Y1 shares faces with 4 Sr, edges with 3 Sr and 3 Y, and corners with 2 Y. Through its 8 F, Y2 shares faces with 4 Sr, edges with 3 Sr and 1 Y, and corners with 4 Y.", "The relaxed crystal is itself among the listed phases, one built by analogy with a form of Sr₇Y₆OF₃₀.", "Each spin is spread over several atoms or lies between them. The spin density's absolute value adds up to 1.03 μB per formula unit, and the moments within atomic spheres, without their signs, to 0.29. The state that counts as parallel spins has a net moment of 1.00 μB per formula unit.", "Where a spin is spread over several atoms, as here, the gap in r²SCAN was typically about half of HSE06's in our tests."]}, "run_times": {"relaxation_and_ground_state": ["The learned potential PET-MAD, first guess at the structure, which DFT may not use (44 atoms): 19 s on 4 vCPUs (Intel Xeon).", "r²SCAN single point, 5 runs (44 atoms): from 9 s (3×3×3 k-mesh, light settings) to 46 s (80 k-points, spin-polarised) on 16 vCPUs (AMD EPYC), summing to 2.2 min.", "r²SCAN relaxation, 3 runs (44 atoms): from 18 s (3×3×3 k-mesh, 6 steps) to 2.1 min (80 k-points, spin-polarised, 9 steps) on 16 vCPUs (AMD EPYC), summing to 3.0 min.", "r²SCAN single point, 7 runs (spin-polarised, light settings): from 27 s (44 atoms, 16 k-points) to 6.1 min (88 atoms, 8 k-points) on 4 vCPUs, summing to 13 min.", "r²SCAN single point, 7 runs (88 atoms, spin-polarised): from 56 s (50 k-points) to 8.2 min (64 k-points) on 16 vCPUs (Intel Xeon), summing to 32 min.", "r²SCAN single point with band energies, 2 runs (88 atoms, 50 k-points, spin-polarised): 2.6 min (bands at 28 k-points) and 4.8 min (bands at 6 k-points) on 16 vCPUs (Intel Xeon).", "Together these used 13 vCPU-hours."]}}